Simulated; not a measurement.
{"material": "amorphous SiO₂/largely crystalline HfO₂ with an oxide layer of 50% Sr and 50% Zr, at 10.9×10¹⁴ cations/cm²", "family": "thinner and thicker dipole layers between amorphous silica and largely crystalline hafnia", "design": {"dopant": "Zr", "codopant": "Sr", "share": 50, "cations": 12}, "added_cations_1e14_per_cm2": {"Sr": 5.44, "Zr": 5.44}, "method": "Learned potentials made this structure. NEP89 quenched the two films, and PET-MAD relaxed them, and then, with every mass set to 25 u, melted the middle of the stack at 5000 K, held it at 3200 K for 4.5 ps, cooled it to 1400 K in 9 ps and then to 100 K, and relaxed it. r²SCAN at 500 eV (PAW, Γ point, dipole correction) then relaxed it for up to 12 steps, towards 0.12 eV/Å. Atoms tagged 0 stayed where the potentials put them, and those tagged 2 moved as one body. The undoped stacks' and crystalline oxides' values were calculated beforehand in the DFT code, with the same PAW files. A threshold shift is the vacuum step of a blank, which is the same stack with a layer of HfO₂, less this stack's. The blank's layer has as many cations as this one. What HSE06 adds to the blank is taken from a blank with eight. No cell was tested for whether bonds still join the silica to the hafnia.", "check_against_measurements": "At this dose the method failed its check. With La, Al and Y, mean shifts from the blank were 0.37 V off, where predicting no shift gives 0.29, though the three came out in the measured order. From the stack with no layer, which wasn't the check's zero, they were 0.20 V off. The measured values were interpolated or scaled from other doses, and the other elements and quantities are unchecked at this one. Measured with Sr alone, in other stacks: the most negative of five caps of unknown dose (Kirsch et al., Applied Physics Letters, 2008), whose shifts were 0.25 to 0.6 V in size (Sivasubramani et al., VLSI Symposium 2007). No measured shift was compared for Zr.", "limits": "There is no silicon channel, gate metal or fixed charge, and the layer was put at the interface by hand. The potentials have no explicit long-range electrostatics. PET-MAD's energies favour large dipoles more than r²SCAN's do, so it probably exaggerates differences between layers. The slab's free faces can set its gap. The melt's height is fixed by an assumed volume for each oxide, which the added thickness mostly repeats.", "note": "This is one small glass. Its step scatters from glass to glass by 0.6 to 1.2 V, depending on the layer, so only the mean of many is a prediction. A state's shares are as the DFT code divides it among the atoms, and another division would give other shares.", "zero_of_the_shifts": "The blank only adds HfO₂ to HfO₂, which should shift nothing, yet its vacuum step lies 0.41 ± 0.05 V from that of the stack with no layer, for an unknown cause. So the zero of these shifts is unsure by about that much, and those from the blank were mostly more negative than the measured ones.", "threshold_shift_of_all_cells_V": {"mean": -0.906, "standard_error": 0.074, "cells": 127, "mean_from_the_stack_with_no_layer": -0.501}, "r2SCAN": {"vacuum_step_hafnia_less_silica_eV": -1.731, "slab_gap_eV": 3.493, "highest_filled_state_shares": {"Si": 0.04, "O": 0.95, "Hf": 0.0, "Sr": 0.01, "Zr": 0.0}, "lowest_empty_state_shares": {"Si": 0.0, "O": 0.39, "Hf": 0.61, "Sr": 0.0, "Zr": 0.0}, "threshold_shift_V": 1.026, "largest_force_left_eV_per_angstrom": 0.093, "dopants": {"Sr": {"effective_coordination_number": 5.07, "oxygen_bond_angstrom": 2.57, "share_of_its_oxygens_on_Si": 0.54, "share_of_its_oxygens_on_Hf": 0.32}, "Zr": {"effective_coordination_number": 5.41, "oxygen_bond_angstrom": 2.082, "share_of_its_oxygens_on_Si": 0.27, "share_of_its_oxygens_on_Hf": 0.5}}, "Si_O_Si_bridges": 41, "oxygens_on_one_Si": 14, "O_O_bonds": 0}, "structure_from_the_learned_potentials": {"cell_angstrom": [10.5, 10.5, 30.0], "elements": "Si Si O O Si O Si O O O O O Si O O O Si O O O O Si O O Si O O O O O Si O O O O O O Si O O Si O O O Si O O O O O O Si O Si O O O Si O Si Si O Si Si Si Si Si O Si O Si O O O O Hf O Hf O O Hf O O Hf Hf Hf O Hf Hf O Hf O O O O O O O O Hf Hf O O O Hf Hf O Hf O O O O O Hf O O Hf Hf O O O Hf O O O O O Hf O O O Hf Hf O O O O Hf Hf Hf O O O O O O Sr O O Zr Sr Zr O O Sr O Zr O O O O Sr Sr O O O Zr O Zr O Sr O Zr O", "tags": "111011001010100101001111001110011000111011100111001000000111101000000110222122221111121121111222212122212212221121122211112111211122212211212121111111111111111111111111111111", "positions_angstrom": [[10.403, 7.855, 11.093], [9.53, 4.014, 11.34], [9.544, 7.664, 9.726], [8.092, 8.083, 7.511], [0.106, 2.566, 8.862], [9.736, 7.238, 12.4], [3.524, 4.917, 7.536], [3.116, 3.634, 6.592], [1.748, 9.958, 9.774], [4.098, 6.416, 5.045], [4.205, 3.254, 11.148], [0.769, 2.7, 5.615], [0.749, 0.217, 10.789], [2.774, 8.664, 6.015], [2.64, 6.227, 7.178], [7.689, 1.383, 9.35], [5.498, 5.743, 5.677], [10.384, 3.735, 9.978], [1.29, 6.825, 5.089], [4.812, 10.078, 5.609], [3.75, 8.326, 9.983], [4.334, 4.723, 10.414], [0.025, 4.527, 12.489], [4.055, 0.451, 10.57], [6.309, 0.128, 5.803], [5.06, 5.32, 7.183], [3.162, 8.351, 12.528], [3.759, 5.984, 11.301], [3.399, 4.635, 9.103], [6.863, 2.955, 7.246], [2.055, 2.389, 6.572], [5.194, 2.124, 9.035], [1.421, 7.277, 10.939], [10.346, 6.828, 7.43], [1.585, 2.335, 8.13], [8.13, 5.674, 8.524], [1.469, 0.62, 12.152], [7.35, 2.039, 12.564], [6.156, 1.51, 11.561], [6.619, 6.899, 5.621], [3.524, 1.823, 17.498], [10.425, 1.236, 9.819], [6.997, 7.261, 10.614], [3.594, 10.123, 8.044], [2.75, 7.057, 5.784], [8.343, 5.124, 11.06], [5.906, 4.923, 10.05], [8.094, 0.627, 12.978], [6.418, 1.572, 5.044], [9.166, 7.465, 5.189], [4.046, 2.557, 16.094], [3.431, 10.082, 6.437], [10.021, 4.987, 5.678], [7.791, 7.989, 5.903], [2.642, 0.963, 6.074], [6.151, 4.342, 5.07], [6.517, 0.387, 7.388], [3.051, 7.475, 11.198], [10.204, 9.496, 11.217], [3.334, 9.857, 9.594], [4.883, 1.861, 10.6], [9.66, 3.036, 7.599], [7.28, 5.813, 9.994], [9.029, 7.041, 8.35], [10.364, 6.546, 5.819], [6.956, 3.012, 5.613], [6.589, 1.735, 8.273], [8.534, 3.008, 5.216], [9.867, 3.431, 6.024], [8.588, 2.807, 11.875], [8.917, 0.41, 14.414], [7.341, 9.453, 5.35], [5.903, 7.384, 24.95], [8.296, 9.133, 22.943], [3.096, 0.384, 24.898], [5.434, 4.016, 19.449], [5.574, 2.134, 23.139], [9.712, 0.38, 23.428], [5.903, 0.384, 24.951], [3.046, 9.135, 22.941], [8.73, 2.243, 17.063], [1.65, 3.919, 21.221], [9.452, 5.599, 19.289], [2.838, 2.334, 20.839], [0.183, 7.335, 19.499], [7.047, 9.133, 24.528], [1.641, 7.301, 20.957], [7.824, 2.13, 20.874], [4.461, 7.384, 23.424], [4.117, 5.728, 19.352], [2.819, 8.979, 20.857], [4.105, 9.009, 19.39], [6.84, 1.776, 16.553], [5.574, 5.633, 23.138], [3.045, 2.135, 22.941], [0.654, 0.381, 24.954], [3.045, 5.637, 22.942], [1.218, 7.804, 14.48], [8.344, 3.885, 24.902], [8.062, 5.672, 20.8], [1.799, 5.631, 24.529], [5.903, 3.885, 24.952], [0.324, 9.132, 23.141], [6.64, 9.18, 19.206], [7.048, 5.633, 24.529], [1.798, 2.132, 24.528], [5.232, 7.356, 17.428], [7.048, 2.133, 24.529], [0.653, 3.882, 24.956], [3.094, 3.884, 24.897], [6.896, 7.39, 21.02], [4.21, 3.878, 21.235], [8.295, 2.135, 22.944], [5.427, 7.426, 19.524], [1.115, 1.845, 19.961], [3.095, 7.384, 24.9], [9.711, 7.382, 23.429], [4.462, 3.885, 23.424], [3.876, 0.457, 21.109], [9.403, 3.869, 21.286], [6.705, 5.727, 19.147], [2.773, 5.604, 20.842], [0.323, 5.632, 23.142], [6.895, 3.982, 20.974], [10.44, 10.307, 14.334], [9.434, 7.355, 21.276], [0.323, 2.132, 23.144], [5.404, 0.202, 19.596], [1.478, 5.391, 19.241], [6.22, 2.1, 19.487], [0.655, 7.382, 24.953], [1.8, 9.13, 24.528], [9.711, 3.881, 23.43], [9.365, 8.942, 19.226], [8.344, 7.384, 24.903], [8.344, 0.382, 24.901], [6.844, 0.311, 21.143], [8.054, 9.099, 20.796], [4.463, 0.385, 23.426], [10.414, 0.336, 19.286], [5.573, 9.135, 23.138], [9.418, 0.338, 21.167], [8.295, 5.636, 22.944], [9.002, 2.188, 19.246], [1.093, 5.037, 15.504], [6.618, 2.812, 13.77], [5.494, 10.188, 15.771], [0.546, 7.047, 17.518], [3.662, 2.746, 18.937], [0.172, 3.792, 19.66], [9.806, 8.779, 16.295], [9.835, 5.432, 16.745], [7.996, 4.193, 16.677], [2.018, 1.382, 17.361], [7.511, 6.306, 13.136], [9.281, 6.044, 14.811], [1.87, 9.556, 13.616], [6.107, 5.389, 15.068], [4.169, 7.366, 21.312], [3.061, 10.422, 14.772], [9.795, 0.516, 17.431], [2.843, 5.975, 17.144], [1.316, 2.034, 15.244], [1.33, 9.42, 19.605], [7.932, 9.899, 15.206], [9.236, 1.883, 15.113], [0.453, 6.057, 13.836], [8.373, 6.917, 17.043], [5.969, 3.343, 15.667], [10.387, 3.574, 17.549], [7.742, 9.821, 10.411], [4.587, 0.61, 17.791], [6.645, 6.014, 16.929], [5.42, 4.319, 17.44]]}, "structure_after_r2SCAN": {"cell_angstrom": [10.5, 10.5, 30.0], "elements": "Si Si O O Si O Si O O O O O Si O O O Si O O O O Si O O Si O O O O O Si O O O O O O Si O O Si O O O Si O O O O O O Si O Si O O O Si O Si Si O Si Si Si Si Si O Si O Si O O O O Hf O Hf O O Hf O O Hf Hf Hf O Hf Hf O Hf O O O O O O O O Hf Hf O O O Hf Hf O Hf O O O O O Hf O O Hf Hf O O O Hf O O O O O Hf O O O Hf Hf O O O O Hf Hf Hf O O O O O O Sr O O Zr Sr Zr O O Sr O Zr O O O O Sr Sr O O O Zr O Zr O Sr O Zr O", "tags": "111011001010100101001111001110011000111011100111001000000111101000000110222122221111121121111222212122212212221121122211112111211122212211212121111111111111111111111111111111", "positions_angstrom": [[10.405, 7.856, 11.064], [9.506, 3.991, 11.312], [9.532, 7.684, 9.711], [8.092, 8.083, 7.511], [0.107, 2.573, 8.862], [9.733, 7.225, 12.36], [3.524, 4.917, 7.536], [3.116, 3.634, 6.592], [1.724, 9.959, 9.808], [4.098, 6.416, 5.045], [4.173, 3.231, 11.132], [0.769, 2.7, 5.615], [0.734, 0.229, 10.83], [2.774, 8.664, 6.015], [2.64, 6.227, 7.178], [7.718, 1.408, 9.319], [5.498, 5.743, 5.677], [10.375, 3.766, 9.953], [1.29, 6.825, 5.089], [4.812, 10.078, 5.609], [3.726, 8.31, 9.958], [4.33, 4.702, 10.407], [0.024, 4.398, 12.493], [3.985, 0.453, 10.555], [6.309, 0.128, 5.803], [5.06, 5.32, 7.183], [3.119, 8.305, 12.502], [3.753, 5.965, 11.283], [3.397, 4.626, 9.097], [6.863, 2.955, 7.246], [2.055, 2.389, 6.572], [5.166, 2.105, 8.99], [1.406, 7.252, 10.877], [10.346, 6.828, 7.43], [1.585, 2.335, 8.13], [8.13, 5.674, 8.524], [1.388, 0.63, 12.235], [7.333, 1.955, 12.413], [6.131, 1.455, 11.425], [6.619, 6.899, 5.621], [3.073, 1.761, 17.107], [10.443, 1.264, 9.852], [6.973, 7.244, 10.574], [3.594, 10.123, 8.044], [2.75, 7.057, 5.784], [8.342, 5.133, 11.071], [5.91, 4.885, 10.065], [8.081, 0.507, 12.695], [6.418, 1.572, 5.044], [9.166, 7.465, 5.189], [3.782, 2.446, 15.758], [3.431, 10.082, 6.437], [10.021, 4.987, 5.678], [7.791, 7.989, 5.903], [2.642, 0.963, 6.074], [6.151, 4.342, 5.07], [6.517, 0.387, 7.388], [3.03, 7.444, 11.164], [10.203, 9.486, 11.207], [3.299, 9.841, 9.586], [4.83, 1.841, 10.546], [9.66, 3.036, 7.599], [7.276, 5.79, 9.98], [9.029, 7.041, 8.35], [10.364, 6.546, 5.819], [6.956, 3.012, 5.613], [6.589, 1.735, 8.273], [8.534, 3.008, 5.216], [9.867, 3.431, 6.024], [8.575, 2.767, 11.792], [8.753, 0.199, 14.18], [7.341, 9.453, 5.35], [5.288, 7.245, 24.715], [7.68, 8.994, 22.708], [2.48, 0.244, 24.663], [4.884, 3.889, 19.174], [4.959, 1.995, 22.904], [9.097, 0.241, 23.193], [5.287, 0.245, 24.715], [2.431, 8.996, 22.706], [8.419, 2.096, 16.799], [1.105, 3.752, 20.974], [8.886, 5.462, 19.06], [2.31, 2.197, 20.554], [-0.37, 7.197, 19.348], [6.432, 8.994, 24.293], [1.086, 7.168, 20.781], [7.239, 2.002, 20.626], [3.846, 7.245, 23.188], [3.562, 5.608, 19.061], [2.262, 8.837, 20.624], [3.518, 8.861, 19.126], [6.529, 1.62, 16.332], [4.959, 5.494, 22.903], [2.43, 1.996, 22.706], [0.038, 0.242, 24.719], [2.43, 5.498, 22.706], [1.326, 7.544, 14.568], [7.728, 3.746, 24.667], [7.487, 5.535, 20.561], [1.184, 5.492, 24.293], [5.288, 3.746, 24.717], [-0.292, 8.993, 22.905], [6.06, 9.067, 18.943], [6.433, 5.494, 24.294], [1.183, 1.992, 24.293], [4.754, 7.251, 17.16], [6.432, 1.994, 24.294], [0.038, 3.743, 24.721], [2.479, 3.745, 24.662], [6.308, 7.27, 20.791], [3.642, 3.752, 20.98], [7.68, 1.996, 22.709], [4.871, 7.295, 19.273], [0.61, 1.676, 19.665], [2.48, 7.245, 24.664], [9.096, 7.242, 23.194], [3.847, 3.746, 23.189], [3.301, 0.315, 20.871], [8.812, 3.733, 21.061], [6.162, 5.626, 18.924], [2.228, 5.462, 20.586], [-0.292, 5.493, 22.907], [6.315, 3.856, 20.722], [10.235, 10.007, 14.202], [8.846, 7.204, 21.062], [-0.293, 1.993, 22.908], [4.813, 0.082, 19.339], [0.893, 5.304, 19.068], [5.652, 1.963, 19.265], [0.04, 7.242, 24.718], [1.185, 8.991, 24.292], [9.096, 3.742, 23.194], [8.779, 8.799, 19.041], [7.729, 7.245, 24.668], [7.729, 0.243, 24.666], [6.248, 0.171, 20.902], [7.439, 8.968, 20.57], [3.847, 0.246, 23.19], [9.817, 0.188, 19.148], [4.958, 8.996, 22.903], [8.816, 0.213, 20.984], [7.68, 5.497, 22.708], [8.462, 2.036, 19.026], [0.706, 4.853, 15.423], [6.574, 2.691, 13.615], [5.263, 9.998, 15.696], [0.031, 6.954, 17.37], [3.141, 2.617, 18.634], [-0.373, 3.661, 19.46], [9.357, 8.65, 16.189], [9.36, 5.32, 16.602], [7.623, 4.061, 16.35], [1.563, 1.49, 16.782], [7.289, 6.404, 13.061], [9.05, 6.126, 14.687], [1.756, 9.373, 13.645], [5.748, 5.289, 14.817], [3.602, 7.225, 21.065], [2.973, 10.2, 14.742], [9.304, 0.326, 17.275], [2.316, 6.186, 16.795], [1.07, 2.181, 14.615], [0.743, 9.269, 19.42], [7.649, 9.73, 14.866], [9.043, 1.67, 14.89], [0.276, 5.992, 13.803], [7.865, 6.79, 16.826], [5.686, 3.205, 15.402], [9.91, 3.469, 17.411], [7.764, 9.787, 10.272], [4.048, 0.501, 17.528], [6.152, 5.878, 16.704], [5.072, 4.134, 17.194]]}, "run_times": ["melt and quench of 2 cells with the learned potential PET-MAD, 64 runs (174 atoms): 2,868 to 5,263 s each on 4 vCPUs (AMD EPYC, Intel Xeon).", "r²SCAN relaxation, 127 runs (174 atoms): 126 to 1,047 s each on 16 vCPUs (AMD EPYC, Intel Xeon).", "HSE06 single point, 4 runs (174 atoms): 421 to 773 s each on 16 vCPUs (AMD EPYC)."]}